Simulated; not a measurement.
{"formula": "TlCaInCl6", "space_group": "P-31c", "property": "effective masses", "method": {"name": "r²SCAN+rVV10 without spin–orbit coupling or phonons, as the bare bands' conductivity masses, averaged over each edge's carriers at 300 K", "program": "The DFT code and BoltzTraP2 26.3.1", "known_error": "In our tests against HSE06 with spin–orbit coupling, r²SCAN's mean masses were 8% off for the electrons of 12 semiconductors and 13% off for the holes of nine, which were mostly too light."}, "notes": ["A carrier's mass is the harmonic mean over directions.", "The distance to the next band is the least at one k-point, among the states within 0.1 eV of the edge.", "Spin–orbit coupling on its heavy atoms can change the masses markedly.", "Coordinates of k are in the reciprocal axes of the conventional cell.", "The remaining notes are on the crystal's structure and ground state.", "Without spin–orbit coupling, the gap in r²SCAN+rVV10 of a halide of Tl or Pb is typically about 10% too narrow."], "caution": "Some of these results are doubtful; see the notes after them.", "values": {"electron_mass_mₑ": 1.3, "electron_masses_by_direction_mₑ": {"in the ab plane": 1.3, "along c": 1.3}, "electron_density_of_states_mass_mₑ": 1.2, "effective_density_of_conduction_states_at_300_K_per_cm3": 3.4e+19, "conduction_bottom_at": "Γ", "distance_to_the_next_conduction_band_eV": 0.18, "hole_mass_mₑ": 1.2, "hole_masses_by_direction_mₑ": {"in the ab plane": 1.7, "along c": 0.81}, "hole_density_of_states_mass_mₑ": 2.5, "effective_density_of_valence_states_at_300_K_per_cm3": 9.7e+19, "valence_top_at": "near k = (0.33, 0.33, 0.36)", "distance_to_the_next_valence_band_eV": 0.36}, "structure": {"cell": {"a": 6.892, "c": 13.207}, "sites": [["Tl", "2b", 0, 0, 0], ["Ca", "2c", "1/3", "2/3", 0.25], ["In", "2d", "2/3", "1/3", 0.25], ["Cl", "12i", 0.0218, 0.3835, 0.638]], "relaxed_in": "r²SCAN+rVV10", "starting_structure": "a calculated one from the Alexandria database"}, "ground_state": {"method": "r²SCAN+rVV10", "program": "dft", "energy_above_hull_meV_per_atom": 26, "magnetic_order": "none"}, "notes_on_the_results": {"notes": ["The valence band comes within 0.02 eV of its top at Γ too.", "HSE06 puts a band edge in another valley, so the masses may differ from these."]}, "run_times": {"this_property": ["r²SCAN+rVV10 single point with band energies, 6 runs (18 atoms, 32 k-points): from 11 s (bands at 24 k-points) to 70 s (bands at 320 k-points) on 16 vCPUs (Intel Xeon), summing to 4.0 min.", "BoltzTraP2, band interpolation and Boltzmann transport (18 atoms, 4 bands, 307 irreducible k-points): 14 s on 4 vCPUs (AMD EPYC).", "Together these used 65 vCPU-minutes."]}}